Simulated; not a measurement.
{"material": "amorphous Zn₇₄Sn₁₉Ge₇ oxide", "family": "amorphous oxide semiconductors", "design": {"base": "Zn", "second": "Ge", "second_percent": 7, "third": "Sn", "third_percent": 19, "fourth": null, "fourth_percent": 0}, "nominal_atomic_percent": {"Ge": 3.1, "O": 55.75, "Sn": 8.41, "Zn": 32.74}, "method": "One cell of this glass, which learned potentials quenched from the melt and DFT then relaxed. One cell's values scatter about the glass's. Springs kept the hot anions from pairing. So fast a quench leaves more disorder than a real glass has, and the composition may really crystallise or unmix. VASP then calculated the cells in r²SCAN+rVV10 at one k-point, without spin. A cell counts as relaxed if no force is over 0.15 eV/Å. A learned potential proposes how the ions follow a strain or a field, and directions in which it slides are pinned. That can leave one cell's modulus a fifth too high. The moduli are Voigt's averages, an upper bound. Neighbours are counted within 1.32 times the cation's usual distance to its three nearest anions, and their means are over the cations. The mean bond length averages each kind of bond's median. The formation energy is from the elements' crystals and molecules, whose runs had their own cutoff and k-meshes, with no correction. The electrons' responses are plain r²SCAN's. ε∞ is from our DFT code, by perturbation theory on a 3×3×3 mesh, with the cells as VASP had relaxed them. The ions' part of κ is VASP's, with Born charges from a finite field at one k-point. The spectrum is VASP's, of independent electrons on a 3×3×3 mesh, with the empty bands raised by HSE06's shift. Tauc's line is fitted where α is 30,000 to 200,000 per cm, and no gap is given where it ends well below the cells' lowest transitions. The index is at 633 nm, from our DFT code's ε∞, with that spectrum's dispersion.", "check_against_measurements": {"summary": "Against measurements on dense films and bulk glasses of oxides and oxynitrides, this method's mean error, and its root-mean-square error in a change, were: density 1% low and 5% (45 cases); Young's modulus 18% low and 21% (29 cases); index 1% high and 3% (34 cases); dielectric constant κ 3% low and 37% (76 cases); Tauc gap 13% low and 23% (31 cases, and 1 with no value). Over amorphous materials of all sorts, they were 1% high and 2% for 50 bond lengths, and 1% high and 13% for 53 coordination numbers. No formation energy or thermal conductivity was compared. Those cases had ε∞ from VASP's finite field at one k-point, so the index and κ with our DFT code's ε∞ haven't been compared with measurements.", "properties": {"density": {"bar": "met", "least_change_taken_as_resolved": "12%"}, "Young's modulus": {"bar": "missed, with an error in a change of 21% (23% among films), against a bar of 11% and 64% for predicting no change", "least_change_taken_as_resolved": "26%"}, "refractive index": {"bar": "missed, with an error in a change of 4.1% among films, against a bar of 3.5% and 19% for predicting no change", "least_change_taken_as_resolved": "7%"}, "dielectric constant κ": {"bar": "missed, with an error in a change of 37% (45% among films), against a bar of 15% and 90% for predicting no change", "least_change_taken_as_resolved": "57%"}, "mean bond length": {"bar": "missed, with an error in a change of 2.7% among films, against a bar of 2% and 22% for predicting no change", "least_change_taken_as_resolved": "4%"}, "mean coordination number": {"bar": "missed, with an error in a change of 13% (15% among films), against a bar of 10% and 69% for predicting no change", "least_change_taken_as_resolved": "17%"}}}, "atoms_in_the_cell": {"Ge": 3, "O": 57, "Sn": 9, "Zn": 33}, "density_g_per_cm3": 5.752, "youngs_modulus_gpa": 90.709, "mean_coordination": 4.556, "mean_bond_length_angstrom": 1.992, "formation_energy_ev_per_atom": -1.615, "static_dielectric_constant": 13.093, "refractive_index": 2.116, "bulk_modulus_gpa": 82.68, "shear_modulus_gpa": 34.434, "electronic_dielectric_constant": 4.199, "hse06_gap_between_levels_at_gamma_ev": 2.168, "failures": [], "structure_from_the_learned_potential": {"cubic_cell_side_angstrom": 10.849, "positions_angstrom": {"Ge": [[2.892, 2.579, 7.489], [2.561, 6.484, 2.853], [2.88, 8.306, 9.349]], "O": [[1.833, 9.042, 6.363], [4.191, 8.793, 1.69], [4.341, 7.338, 9.734], [3.98, 6.606, 3.883], [4.546, 2.643, 1.018], [10.494, 6.102, 6.602], [7.623, 6.779, 7.999], [6.273, 4.712, 5.322], [3.327, 5.931, 1.32], [6.672, 9.71, 2.406], [6.157, 3.729, 2.873], [1.559, 3.502, 6.681], [10.012, 5.178, 9.082], [0.612, 10.771, 9.113], [5.41, 0.865, 3.726], [2.712, 6.102, 6.186], [3.592, 3.021, 4.525], [10.403, 1.948, 0.553], [8.923, 7.555, 1.98], [0.164, 2.831, 9.032], [2.61, 0.317, 0.379], [6.629, 9.702, 7.939], [2.562, 10.53, 3.436], [9.674, 9.097, 7.425], [1.692, 7.349, 8.535], [6.608, 8.005, 10.604], [9.236, 10.725, 2.857], [2.512, 5.06, 9.466], [3.009, 1.15, 6.491], [3.639, 9.733, 8.677], [8.224, 4.242, 0.581], [6.291, 6.581, 2.294], [4.199, 3.731, 7.401], [9.426, 3.431, 6.24], [10.388, 8.386, 4.531], [0.492, 0.35, 5.414], [10.845, 5.024, 0.893], [1.65, 7.962, 2.798], [5.413, 4.918, 0.021], [1.591, 5.15, 3.45], [5.069, 6.907, 7.204], [7.762, 10.567, 5.21], [1.985, 8.365, 10.84], [8.469, 1.263, 8.13], [0.666, 2.484, 3.624], [7.395, 1.503, 1.449], [1.917, 3.077, 0.637], [9.237, 5.017, 3.707], [6.162, 1.58, 6.591], [8.541, 10.044, 10.572], [7.78, 7.441, 4.982], [0.281, 9.905, 1.288], [5.838, 0.807, 10.112], [8.42, 2.123, 4.262], [2.922, 2.027, 9.167], [10.121, 7.607, 10.011], [4.626, 9.362, 5.372]], "Sn": [[6.11, 7.924, 8.623], [5.083, 7.076, 0.823], [7.365, 0.565, 3.359], [6.486, 3.294, 0.953], [1.235, 1.493, 10.264], [10.694, 4.197, 7.489], [3.5, 4.146, 0.064], [9.916, 3.707, 10.511], [2.282, 9.597, 1.617]], "Zn": [[9.612, 6.578, 4.831], [2.558, 4.544, 5.101], [0.406, 10.333, 7.185], [8.644, 10.28, 8.602], [8.26, 1.697, 6.278], [9.432, 0.377, 0.986], [10.182, 8.866, 2.651], [7.646, 3.913, 4.181], [2.159, 1.423, 4.644], [4.034, 0.44, 9.956], [8.519, 8.079, 0.159], [4.532, 2.39, 2.972], [9.235, 5.674, 1.858], [0.793, 6.232, 10.055], [6.849, 6.266, 6.298], [9.491, 7.194, 8.179], [6.744, 10.521, 0.529], [4.019, 7.518, 5.638], [10.242, 3.561, 4.511], [1.247, 9.461, 4.567], [5.493, 5.433, 3.625], [10.256, 0.976, 4.002], [0.995, 3.74, 2.169], [3.386, 10.129, 6.747], [8.847, 9.055, 5.649], [7.324, 7.996, 3.137], [5.217, 3.065, 5.831], [6.063, 10.462, 6.135], [1.211, 7.25, 6.639], [6.569, 1.146, 8.441], [0.171, 9.266, 10.233], [4.663, 9.895, 3.403], [3.591, 5.595, 7.89]]}}, "structure_relaxed_by_dft": {"cubic_cell_side_angstrom": 10.794, "positions_angstrom": {"Ge": [[2.904, 2.589, 7.465], [2.53, 6.443, 2.826], [2.851, 8.264, 9.299]], "O": [[1.871, 8.995, 6.32], [4.171, 8.743, 1.658], [4.298, 7.254, 9.669], [3.963, 6.583, 3.842], [4.47, 2.59, 1.021], [10.417, 6.061, 6.56], [7.559, 6.772, 7.985], [6.244, 4.691, 5.275], [3.301, 5.867, 1.302], [6.608, 9.649, 2.424], [6.127, 3.693, 2.81], [1.567, 3.483, 6.64], [9.915, 5.14, 9.021], [0.649, 10.705, 9.063], [5.394, 0.878, 3.753], [2.673, 6.084, 6.147], [3.571, 3.015, 4.508], [10.345, 1.934, 0.558], [8.871, 7.502, 1.977], [0.191, 2.808, 8.979], [2.622, 0.314, 0.373], [6.596, 9.721, 7.936], [2.577, 10.489, 3.415], [9.643, 9.051, 7.402], [1.648, 7.337, 8.473], [6.536, 8.04, 10.561], [9.184, 10.613, 2.861], [2.447, 5.029, 9.393], [3.027, 1.153, 6.476], [3.692, 9.674, 8.659], [8.147, 4.175, 0.55], [6.277, 6.518, 2.242], [4.214, 3.742, 7.386], [9.378, 3.401, 6.215], [10.361, 8.322, 4.527], [0.503, 0.356, 5.399], [10.764, 5.0, 0.879], [1.631, 7.935, 2.785], [5.378, 4.833, 10.745], [1.544, 5.13, 3.437], [5.025, 6.906, 7.153], [7.757, 10.538, 5.228], [1.963, 8.3, 0.002], [8.47, 1.299, 8.139], [0.679, 2.452, 3.596], [7.383, 1.45, 1.459], [1.883, 3.066, 0.629], [9.188, 4.968, 3.667], [6.156, 1.601, 6.574], [8.507, 9.985, 10.522], [7.736, 7.402, 4.965], [0.287, 9.878, 1.282], [5.848, 0.928, 10.114], [8.413, 2.109, 4.22], [2.941, 2.052, 9.151], [10.056, 7.55, 9.98], [4.631, 9.322, 5.348]], "Sn": [[6.046, 7.931, 8.573], [5.04, 7.032, 0.809], [7.335, 0.552, 3.365], [6.419, 3.19, 0.888], [1.232, 1.479, 10.224], [10.654, 4.171, 7.453], [3.466, 4.097, 0.018], [9.848, 3.676, 10.441], [2.277, 9.556, 1.604]], "Zn": [[9.561, 6.519, 4.783], [2.531, 4.529, 5.069], [0.421, 10.284, 7.151], [8.597, 10.234, 8.559], [8.245, 1.69, 6.26], [9.356, 0.388, 1.004], [10.15, 8.789, 2.631], [7.598, 3.877, 4.12], [2.161, 1.423, 4.632], [4.057, 0.473, 9.917], [8.454, 8.023, 0.164], [4.491, 2.378, 2.959], [9.116, 5.611, 1.821], [0.793, 6.198, 10.033], [6.798, 6.23, 6.28], [9.438, 7.139, 8.144], [6.706, 10.425, 0.523], [3.956, 7.505, 5.593], [10.19, 3.516, 4.486], [1.261, 9.411, 4.534], [5.455, 5.386, 3.581], [10.224, 0.947, 3.958], [0.969, 3.723, 2.157], [3.405, 10.089, 6.73], [8.821, 9.003, 5.624], [7.275, 7.942, 3.13], [5.199, 3.061, 5.789], [6.041, 10.435, 6.116], [1.164, 7.231, 6.575], [6.562, 1.225, 8.422], [0.139, 9.219, 10.181], [4.652, 9.848, 3.388], [3.569, 5.598, 7.85]]}}, "run_times": ["r²SCAN response to a field in our DFT code, 4 runs (97 to 102 atoms): 28 to 31 s each on one H100."]}